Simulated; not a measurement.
{"material": "amorphous Al₀.₈Sr₀.₂O₁.₀₂N₀.₂₅ on InP", "family": "amorphous insulators on silicon, germanium and other cubic channels", "design": {"channel": "InP", "host": "Al", "guest": "Sr", "share": 0.2, "nitrogen": 0.2}, "what": "one periodic stack of amorphous Al₀.₈Sr₀.₂O₁.₀₂N₀.₂₅ and InP(001), with two interfaces", "formula": "Al60In48Sr15N22O84P40", "method": "A stack is periodic, with two abrupt interfaces on InP(001), and has no native oxide, interlayer, hydrogen or fixed charge. Both of the channel's faces end in In. The insulator has just enough extra anions to take the electrons of the faces' cut bonds. The insulator was melted and quenched between the faces by the learned potential PET-MAD, with every mass set to 25 u, under restraints that keep the channel whole, its back bonds free of anions, the anions apart and the film unpolarised. Then r²SCAN relaxed it for up to about eight steps at one k-point, with the channel's inner planes held, and lined up the two sides by the potentials at their atoms. The insulator's edges are medians over 6 cells of the glass alone, which PET-MAD quenched and r²SCAN relaxed. They are from PBE0 with 1/ε∞ of exact exchange, in one snapshot of PET-MAD's zero-point and 300 K vibrations. The channel's edges are HSE06's at r²SCAN's lattice, with the valence edge raised as spin–orbit coupling raises r²SCAN's. The code is our DFT code, but for the channel's lattice and spin–orbit shift and the glass's ε∞, which are VASP's.", "check_against_measurements": {"summary": "This method failed its check, against internal photoemission from one group on 12 channels and photoemission from seven groups on silicon. Between channels, a change in the insulator's conduction edge over the channel's valence edge was 0.68 eV off (root mean square), where 0.5 was allowed and predicting no change gives 0.70. A change of insulator was 0.69 eV off for electrons, against 0.64, and 0.87 for holes, against 0.92. Without silica, both were about twice as far off as predicting no change. Against internal photoemission, the conduction edges of insulators other than silica lay 0.5 eV too low on silicon, on average, and 0.5 eV too high on germanium. Barriers for holes were 0.7 eV too high on average, and Al₂O₃'s and HfO₂'s on silicon 0.9 to 2.3 eV too high. Nine of the alloy channels weren't compared, SiGe among them. The channel's gap, which the barrier for electrons subtracts, is unchecked, as are the density, the permittivity and the bonds.", "properties": {}}, "caveats": ["The potential feels no long-range field, and it sets where the ions near the interface end up, and so the interface's dipole. Melting eight pairs again in r²SCAN moved their mean barriers by up to 0.7 eV, and the standard errors leave that out.", "A stack has a gap if r²SCAN gives it over 0.3 eV at its one k-point. The others are averaged in, and the mean is unsound if they are the majority.", "By our own rule, a cell is partly crystallised if its cations' strongest Bragg peak is over half a perfect crystal's. Glassy ones have 0.15 to 0.4 of it, and some lie between.", "The hybrid's gaps of these glasses can miss those of real films by about 2 eV either way. Silica's is 9.9 eV against a measured 8.9 (Afanas'ev and Stesmans, 2000)."], "against_photoemission": "This very pair wasn't compared. In the check's Al₂O₃ on InP, the insulator's conduction edge over the channel's valence edge is within 0.1 eV of one group's measured value, and the barrier for holes is 1.08 eV above what follows from that group's gap of the insulator. Nitrogen moves the valence edge, and this design may miss by another amount.", "this_stack": {"electron_barrier_ev": 2.807, "hole_barrier_ev": 1.353, "r2scan_gap_at_one_k_point_ev": 1.053}, "mean_of_all_stacks": {"electron_barrier_ev": 2.385, "hole_barrier_ev": 1.777, "percent_with_a_gap": 80.0}, "partly_crystallised": false, "strongest_bragg_peak_of_the_cations": 0.13, "mean_atom_of_the_channel_faces": {"bonds_to_insulator_anions": 1.938, "bonds_to_insulator_cations": 0.438, "bonds_along_the_face": 0.0, "share_with_under_four_bonds": 0.125}, "largest_force_left_ev_angstrom": 0.087, "quench_ps": 13.8, "structure_from_learned_potential": {"lattice_angstrom": [[11.81, 0.0, 0.0], [0.0, 11.81, 0.0], [0.0, 0.0, 34.982]], "sites_fractional": [["In", 0.078, 0.0435, 0.4167], ["In", 0.2816, 0.2652, 0.4159], ["In", 0.9989, 0.5106, 0.426], ["In", 0.2346, 0.6959, 0.4297], ["In", 0.4716, 0.9987, 0.4239], ["In", 0.7813, 0.2727, 0.4263], ["In", 0.5092, 0.4925, 0.4139], ["In", 0.7187, 0.7165, 0.418], ["P", 0.1309, 0.3852, 0.3821], ["P", 0.3802, 0.1247, 0.3729], ["P", 0.1426, 0.8646, 0.384], ["P", 0.3721, 0.6203, 0.3793], ["P", 0.6435, 0.3667, 0.3779], ["P", 0.8916, 0.1237, 0.3856], ["P", 0.6155, 0.8802, 0.384], ["P", 0.8739, 0.6257, 0.3798], ["In", 0.0048, 0.2551, 0.3394], ["In", 0.2481, 0.9949, 0.336], ["In", 0.0029, 0.7557, 0.3395], ["In", 0.2487, 0.5002, 0.3362], ["In", 0.5086, 0.254, 0.3357], ["In", 0.7538, 0.0037, 0.3408], ["In", 0.4972, 0.753, 0.3384], ["In", 0.7544, 0.5021, 0.3362], ["P", 0.125, 0.125, 0.2954], ["P", 0.375, 0.375, 0.2954], ["P", 0.125, 0.625, 0.2954], ["P", 0.375, 0.875, 0.2954], ["P", 0.625, 0.125, 0.2954], ["P", 0.875, 0.375, 0.2954], ["P", 0.625, 0.625, 0.2954], ["P", 0.875, 0.875, 0.2954], ["In", 0.0, 0.0, 0.2532], ["In", 0.25, 0.25, 0.2532], ["In", 0.0, 0.5, 0.2532], ["In", 0.25, 0.75, 0.2532], ["In", 0.5, 0.0, 0.2532], ["In", 0.75, 0.25, 0.2532], ["In", 0.5, 0.5, 0.2532], ["In", 0.75, 0.75, 0.2532], ["P", 0.125, 0.375, 0.211], ["P", 0.375, 0.125, 0.211], ["P", 0.125, 0.875, 0.211], ["P", 0.375, 0.625, 0.211], ["P", 0.625, 0.375, 0.211], ["P", 0.875, 0.125, 0.211], ["P", 0.625, 0.875, 0.211], ["P", 0.875, 0.625, 0.211], ["In", 0.0, 0.25, 0.1688], ["In", 0.25, 0.0, 0.1688], ["In", 0.0, 0.75, 0.1688], ["In", 0.25, 0.5, 0.1688], ["In", 0.5, 0.25, 0.1688], ["In", 0.75, 0.0, 0.1688], ["In", 0.5, 0.75, 0.1688], ["In", 0.75, 0.5, 0.1688], ["P", 0.125, 0.125, 0.1266], ["P", 0.375, 0.375, 0.1266], ["P", 0.125, 0.625, 0.1266], ["P", 0.375, 0.875, 0.1266], ["P", 0.625, 0.125, 0.1266], ["P", 0.875, 0.375, 0.1266], ["P", 0.625, 0.625, 0.1266], ["P", 0.875, 0.875, 0.1266], ["In", 0.9971, 0.0031, 0.0851], ["In", 0.2516, 0.2532, 0.085], ["In", 0.9933, 0.507, 0.0864], ["In", 0.2542, 0.7502, 0.0817], ["In", 0.5111, 0.9878, 0.0848], ["In", 0.747, 0.2562, 0.0851], ["In", 0.4922, 0.5133, 0.0817], ["In", 0.743, 0.7595, 0.0828], ["P", 0.1255, 0.3896, 0.0476], ["P", 0.3862, 0.1183, 0.0482], ["P", 0.1388, 0.8984, 0.0417], ["P", 0.3773, 0.6419, 0.0316], ["P", 0.6444, 0.4056, 0.0428], ["P", 0.866, 0.1264, 0.0435], ["P", 0.6373, 0.8935, 0.0333], ["P", 0.8775, 0.6381, 0.0438], ["In", 0.9917, 0.2682, 0.0106], ["In", 0.2269, 0.0705, 0.0026], ["In", 0.0084, 0.7689, 0.0081], ["In", 0.2648, 0.4769, 0.9998], ["In", 0.5165, 0.2627, 0.0165], ["In", 0.7612, 0.0385, 0.9871], ["In", 0.5067, 0.7915, 0.985], ["In", 0.7618, 0.5305, 0.9937], ["O", 0.0486, 0.1992, 0.6691], ["Al", 0.6804, 0.7243, 0.8321], ["Sr", 0.1891, 0.2184, 0.7183], ["Al", 0.111, 0.5231, 0.7897], ["N", 0.5395, 0.2126, 0.8046], ["N", 0.124, 0.6615, 0.8124], ["Al", 0.9578, 0.308, 0.6598], ["Al", 0.4707, 0.6216, 0.592], ["Al", 0.8686, 0.3414, 0.7402], ["Al", 0.9516, 0.6136, 0.8276], ["Al", 0.8695, 0.7305, 0.5748], ["O", 0.3316, 0.1197, 0.8143], ["O", 0.0196, 0.3361, 0.7407], ["N", 0.099, 0.6207, 0.4586], ["Al", 0.5758, 0.0533, 0.5616], ["N", 0.3442, 0.3365, 0.573], ["O", 0.6692, 0.1501, 0.6483], ["N", 0.9893, 0.6484, 0.8769], ["O", 0.2852, 0.1255, 0.5242], ["O", 0.7496, 0.397, 0.5461], ["O", 0.6204, 0.6789, 0.876], ["Al", 0.0155, 0.4733, 0.7179], ["Al", 0.1408, 0.6479, 0.8649], ["Al", 0.6843, 0.2879, 0.5229], ["N", 0.8923, 0.3441, 0.6116], ["O", 0.3427, 0.8748, 0.5419], ["Al", 0.6632, 0.8157, 0.5863], ["O", 0.8738, 0.489, 0.731], ["N", 0.2467, 0.6408, 0.6735], ["Sr", 0.7604, 0.6264, 0.7524], ["Sr", 0.1471, 0.9457, 0.5619], ["Al", 0.3024, 0.0884, 0.4778], ["O", 0.4842, 0.5315, 0.5527], ["O", 0.22, 0.5225, 0.8774], ["Al", 0.8369, 0.1376, 0.9137], ["Al", 0.5063, 0.5442, 0.7778], ["O", 0.426, 0.4876, 0.8163], ["Al", 0.8995, 0.7812, 0.864], ["Al", 0.146, 0.4381, 0.914], ["Al", 0.2341, 0.3675, 0.6076], ["O", 0.0392, 0.025, 0.6183], ["Al", 0.6104, 0.0043, 0.6427], ["O", 0.9761, 0.4824, 0.8072], ["Al", 0.4385, 0.1872, 0.8474], ["O", 0.5182, 0.8407, 0.7409], ["Sr", 0.9563, 0.2847, 0.8321], ["Al", 0.355, 0.0366, 0.6322], ["O", 0.9386, 0.598, 0.59], ["O", 0.8023, 0.0602, 0.7132], ["N", 0.8067, 0.5518, 0.9341], ["O", 0.2505, 0.0841, 0.6675], ["O", 0.3408, 0.947, 0.4622], ["O", 0.7397, 0.7182, 0.6143], ["O", 0.3565, 0.3249, 0.0076], ["O", 0.1726, 0.0463, 0.7575], ["O", 0.4367, 0.1415, 0.4611], ["O", 0.6211, 0.2102, 0.7247], ["O", 0.2419, 0.9874, 0.8974], ["Sr", 0.2915, 0.5421, 0.5225], ["N", 0.4796, 0.0976, 0.8891], ["Al", 0.3345, 0.4367, 0.779], ["Sr", 0.856, 0.0551, 0.5804], ["Al", 0.0016, 0.2997, 0.5756], ["O", 0.909, 0.9774, 0.7986], ["Al", 0.8904, 0.4098, 0.9374], ["O", 0.6044, 0.6051, 0.444], ["O", 0.3345, 0.6824, 0.594], ["O", 0.5339, 0.3184, 0.519], ["O", 0.6917, 0.1548, 0.547], ["O", 0.3143, 0.1312, 0.9511], ["Sr", 0.037, 0.2702, 0.4912], ["O", 0.2304, 0.7541, 0.8798], ["O", 0.942, 0.884, 0.6796], ["Al", 0.9264, 0.8829, 0.925], ["O", 0.6043, 0.4435, 0.7608], ["Al", 0.0706, 0.717, 0.5004], ["Sr", 0.5722, 0.7068, 0.5025], ["Al", 0.5626, 0.1677, 0.925], ["N", 0.6779, 0.2158, 0.4731], ["O", 0.3518, 0.7081, 0.4796], ["O", 0.128, 0.6426, 0.5389], ["N", 0.6491, 0.9617, 0.5955], ["O", 0.127, 0.5482, 0.7399], ["Al", 0.8101, 0.9222, 0.6965], ["Al", 0.3712, 0.0202, 0.9191], ["Al", 0.4944, 0.1628, 0.6993], ["O", 0.4524, 0.9084, 0.9417], ["O", 0.2507, 0.0928, 0.598], ["O", 0.5764, 0.9985, 0.514], ["Al", 0.6304, 0.2975, 0.7719], ["O", 0.8206, 0.9884, 0.5063], ["O", 0.189, 0.9048, 0.8204], ["Al", 0.0076, 0.8854, 0.634], ["N", 0.9886, 0.7619, 0.9519], ["O", 0.0216, 0.4909, 0.9343], ["Al", 0.3472, 0.2818, 0.9579], ["Al", 0.4869, 0.3832, 0.5625], ["O", 0.0974, 0.1621, 0.9803], ["O", 0.7574, 0.5032, 0.6325], ["N", 0.2526, 0.3964, 0.9464], ["O", 0.1233, 0.2672, 0.6041], ["N", 0.0163, 0.4701, 0.6658], ["Al", 0.2574, 0.7503, 0.6359], ["O", 0.8943, 0.2783, 0.9143], ["O", 0.938, 0.7581, 0.5205], ["O", 0.5002, 0.2685, 0.9538], ["Al", 0.5442, 0.2257, 0.625], ["Al", 0.3019, 0.8403, 0.4958], ["Al", 0.2529, 0.6394, 0.7259], ["Al", 0.7448, 0.3896, 0.5959], ["Sr", 0.4339, 0.4691, 0.6835], ["O", 0.7446, 0.7771, 0.5459], ["N", 0.8306, 0.7068, 0.8214], ["Sr", 0.1194, 0.1503, 0.9108], ["N", 0.6975, 0.1104, 0.9365], ["O", 0.5349, 0.5779, 0.6329], ["O", 0.206, 0.4171, 0.805], ["Al", 0.9635, 0.0171, 0.8423], ["O", 0.0849, 0.1088, 0.8354], ["O", 0.6207, 0.6855, 0.9584], ["O", 0.8735, 0.3792, 0.9861], ["O", 0.9108, 0.3718, 0.4482], ["Al", 0.2432, 0.383, 0.8531], ["O", 0.3555, 0.2997, 0.8645], ["Al", 0.8186, 0.84, 0.5059], ["Al", 0.7385, 0.1789, 0.6937], ["O", 0.8369, 0.2896, 0.6926], ["O", 0.2558, 0.3977, 0.657], ["O", 0.6736, 0.9055, 0.6735], ["Al", 0.3363, 0.1782, 0.5675], ["O", 0.046, 0.4119, 0.5444], ["O", 0.5966, 0.3433, 0.5984], ["Al", 0.9085, 0.4996, 0.6285], ["N", 0.3729, 0.5571, 0.7471], ["Sr", 0.3304, 0.9337, 0.7125], ["Al", 0.6995, 0.0728, 0.5012], ["Al", 0.95, 0.629, 0.927], ["Sr", 0.6146, 0.9221, 0.8918], ["O", 0.4276, 0.3598, 0.4454], ["N", 0.4701, 0.1248, 0.5924], ["O", 0.381, 0.7679, 0.8101], ["O", 0.153, 0.8417, 0.4953], ["O", 0.529, 0.7546, 0.5752], ["Al", 0.5101, 0.7996, 0.789], ["O", 0.2248, 0.7758, 0.7476], ["O", 0.4124, 0.1053, 0.7352], ["O", 0.6143, 0.8605, 0.8208], ["Al", 0.3947, 0.8244, 0.5844], ["N", 0.1803, 0.1484, 0.4501], ["Sr", 0.7228, 0.0232, 0.7809], ["O", 0.6524, 0.6706, 0.6925], ["Al", 0.6717, 0.6218, 0.6453], ["O", 0.8644, 0.1074, 0.8655], ["O", 0.7609, 0.8365, 0.7351], ["N", 0.7984, 0.8064, 0.9039], ["O", 0.5877, 0.6637, 0.7937], ["O", 0.4837, 0.0422, 0.6671], ["Al", 0.1673, 0.5203, 0.6538], ["O", 0.3501, 0.3084, 0.7562], ["O", 0.7833, 0.283, 0.7758], ["Sr", 0.4124, 0.6325, 0.8654], ["Al", 0.2343, 0.7726, 0.7986], ["Al", 0.1657, 0.8858, 0.872], ["O", 0.737, 0.7909, 0.4692], ["O", 0.97, 0.1861, 0.5463], ["Al", 0.7111, 0.6771, 0.918], ["Al", 0.6305, 0.8083, 0.7099], ["O", 0.9181, 0.8556, 0.5944], ["O", 0.119, 0.3345, 0.8777], ["N", 0.3546, 0.8792, 0.6305], ["Al", 0.1977, 0.0531, 0.8065], ["O", 0.1247, 0.8026, 0.6235], ["N", 0.0048, 0.9007, 0.8763], ["Al", 0.5161, 0.2616, 0.4719], ["Sr", 0.0289, 0.9083, 0.7493], ["O", 0.9043, 0.0234, 0.9432], ["Al", 0.0635, 0.5431, 0.5669], ["Al", 0.1363, 0.1305, 0.6339], ["O", 0.1636, 0.5055, 0.6023], ["Al", 0.4106, 0.1856, 0.7762], ["O", 0.4749, 0.2716, 0.6662]]}, "structure_after_r2scan": {"lattice_angstrom": [[11.81, 0.0, 0.0], [0.0, 11.81, 0.0], [0.0, 0.0, 34.982]], "sites_fractional": [["In", 0.0686, 0.0362, 0.4159], ["In", 0.2746, 0.2547, 0.4159], ["In", 0.9906, 0.4974, 0.4262], ["In", 0.224, 0.6865, 0.4289], ["In", 0.4616, 0.988, 0.4249], ["In", 0.7709, 0.2614, 0.428], ["In", 0.5014, 0.4879, 0.4169], ["In", 0.7124, 0.7071, 0.4189], ["P", 0.1275, 0.3792, 0.3818], ["P", 0.3796, 0.1186, 0.3732], ["P", 0.1386, 0.8588, 0.3838], ["P", 0.3677, 0.615, 0.3797], ["P", 0.6381, 0.3648, 0.3797], ["P", 0.8851, 0.1193, 0.3851], ["P", 0.6108, 0.8748, 0.3849], ["P", 0.8699, 0.62, 0.3803], ["In", 0.0006, 0.2509, 0.3396], ["In", 0.245, 0.9916, 0.3364], ["In", 0.9987, 0.7516, 0.3398], ["In", 0.2456, 0.4962, 0.3363], ["In", 0.5061, 0.2516, 0.3364], ["In", 0.7493, 0.999, 0.341], ["In", 0.4939, 0.7491, 0.339], ["In", 0.7503, 0.498, 0.3369], ["P", 0.125, 0.125, 0.2954], ["P", 0.375, 0.375, 0.2954], ["P", 0.125, 0.625, 0.2954], ["P", 0.375, 0.875, 0.2954], ["P", 0.625, 0.125, 0.2954], ["P", 0.875, 0.375, 0.2954], ["P", 0.625, 0.625, 0.2954], ["P", 0.875, 0.875, 0.2954], ["In", 0.0, 0.0, 0.2532], ["In", 0.25, 0.25, 0.2532], ["In", 0.0, 0.5, 0.2532], ["In", 0.25, 0.75, 0.2532], ["In", 0.5, 0.0, 0.2532], ["In", 0.75, 0.25, 0.2532], ["In", 0.5, 0.5, 0.2532], ["In", 0.75, 0.75, 0.2532], ["P", 0.125, 0.375, 0.211], ["P", 0.375, 0.125, 0.211], ["P", 0.125, 0.875, 0.211], ["P", 0.375, 0.625, 0.211], ["P", 0.625, 0.375, 0.211], ["P", 0.875, 0.125, 0.211], ["P", 0.625, 0.875, 0.211], ["P", 0.875, 0.625, 0.211], ["In", 0.0, 0.25, 0.1688], ["In", 0.25, 0.0, 0.1688], ["In", 0.0, 0.75, 0.1688], ["In", 0.25, 0.5, 0.1688], ["In", 0.5, 0.25, 0.1688], ["In", 0.75, 0.0, 0.1688], ["In", 0.5, 0.75, 0.1688], ["In", 0.75, 0.5, 0.1688], ["P", 0.125, 0.125, 0.1266], ["P", 0.375, 0.375, 0.1266], ["P", 0.125, 0.625, 0.1266], ["P", 0.375, 0.875, 0.1266], ["P", 0.625, 0.125, 0.1266], ["P", 0.875, 0.375, 0.1266], ["P", 0.625, 0.625, 0.1266], ["P", 0.875, 0.875, 0.1266], ["In", 0.9962, 0.0023, 0.0848], ["In", 0.2527, 0.2516, 0.0843], ["In", 0.9933, 0.5058, 0.0863], ["In", 0.2531, 0.7499, 0.0816], ["In", 0.5124, 0.9858, 0.0846], ["In", 0.7467, 0.2556, 0.0846], ["In", 0.4914, 0.5115, 0.0817], ["In", 0.7441, 0.7573, 0.0827], ["P", 0.1206, 0.3842, 0.0473], ["P", 0.3825, 0.1116, 0.0478], ["P", 0.1332, 0.8928, 0.041], ["P", 0.3721, 0.6348, 0.0317], ["P", 0.638, 0.3997, 0.0422], ["P", 0.861, 0.1206, 0.0434], ["P", 0.6339, 0.885, 0.0332], ["P", 0.8708, 0.6287, 0.0436], ["In", 0.9841, 0.2637, 0.0103], ["In", 0.2188, 0.0649, 0.0031], ["In", 0.0027, 0.759, 0.008], ["In", 0.2584, 0.4681, 0.9987], ["In", 0.5093, 0.2567, 0.0154], ["In", 0.7536, 0.0271, 0.9878], ["In", 0.5005, 0.7764, 0.9866], ["In", 0.7478, 0.5264, 0.993], ["O", 0.0326, 0.1729, 0.6699], ["Al", 0.6634, 0.7008, 0.8335], ["Sr", 0.1712, 0.1907, 0.7194], ["Al", 0.0934, 0.4995, 0.7903], ["N", 0.5229, 0.1874, 0.8055], ["N", 0.1064, 0.6392, 0.8127], ["Al", 0.9421, 0.2819, 0.6608], ["Al", 0.4559, 0.5961, 0.5916], ["Al", 0.8516, 0.3149, 0.7406], ["Al", 0.9374, 0.5947, 0.8281], ["Al", 0.8529, 0.704, 0.5763], ["O", 0.3152, 0.0945, 0.8148], ["O", 0.0025, 0.3105, 0.7412], ["N", 0.0919, 0.6071, 0.4581], ["Al", 0.5601, 0.0254, 0.5614], ["N", 0.3275, 0.3079, 0.5733], ["O", 0.6546, 0.1222, 0.6483], ["N", 0.975, 0.6303, 0.8773], ["O", 0.2642, 0.0982, 0.5251], ["O", 0.7395, 0.3688, 0.5475], ["O", 0.6047, 0.6613, 0.8785], ["Al", 0.9983, 0.4478, 0.7184], ["Al", 0.1259, 0.6271, 0.865], ["Al", 0.6702, 0.2632, 0.5243], ["N", 0.877, 0.3166, 0.6127], ["O", 0.335, 0.8525, 0.5419], ["Al", 0.6488, 0.7885, 0.5867], ["O", 0.8563, 0.4625, 0.7313], ["N", 0.23, 0.6152, 0.6739], ["Sr", 0.7414, 0.596, 0.7544], ["Sr", 0.1313, 0.9248, 0.5627], ["Al", 0.2882, 0.0733, 0.4781], ["O", 0.4645, 0.5029, 0.5538], ["O", 0.2048, 0.5014, 0.8763], ["Al", 0.8232, 0.1216, 0.9138], ["Al", 0.4873, 0.5158, 0.7793], ["O", 0.4048, 0.4596, 0.8174], ["Al", 0.8842, 0.7623, 0.8647], ["Al", 0.1335, 0.4201, 0.9142], ["Al", 0.2181, 0.3417, 0.6078], ["O", 0.024, 0.9993, 0.6191], ["Al", 0.5953, 0.9763, 0.6431], ["O", 0.9579, 0.4621, 0.8082], ["Al", 0.4223, 0.1631, 0.8478], ["O", 0.5038, 0.8103, 0.7413], ["Sr", 0.9392, 0.2652, 0.8334], ["Al", 0.3395, 0.01, 0.6326], ["O", 0.9245, 0.5723, 0.5904], ["O", 0.7841, 0.0321, 0.7134], ["N", 0.7959, 0.5367, 0.9337], ["O", 0.2362, 0.0602, 0.6681], ["O", 0.3278, 0.9323, 0.4621], ["O", 0.7251, 0.6898, 0.614], ["O", 0.3481, 0.3157, 0.0066], ["O", 0.1558, 0.0169, 0.7577], ["O", 0.4231, 0.128, 0.4628], ["O", 0.605, 0.1839, 0.7252], ["O", 0.2299, 0.9644, 0.8997], ["Sr", 0.2834, 0.5237, 0.5203], ["N", 0.4671, 0.077, 0.8901], ["Al", 0.3153, 0.4096, 0.7788], ["Sr", 0.8404, 0.0322, 0.5819], ["Al", 0.9861, 0.2738, 0.5765], ["O", 0.8935, 0.9499, 0.7999], ["Al", 0.8762, 0.3946, 0.9378], ["O", 0.5914, 0.607, 0.4459], ["O", 0.3196, 0.6578, 0.5939], ["O", 0.5212, 0.2959, 0.5198], ["O", 0.6737, 0.1279, 0.5469], ["O", 0.3051, 0.1176, 0.9513], ["Sr", 0.0254, 0.2515, 0.4928], ["O", 0.216, 0.7314, 0.8809], ["O", 0.927, 0.8566, 0.6801], ["Al", 0.9141, 0.8664, 0.9253], ["O", 0.5879, 0.4171, 0.7627], ["Al", 0.0597, 0.6972, 0.5012], ["Sr", 0.5516, 0.7375, 0.5], ["Al", 0.55, 0.1511, 0.9251], ["N", 0.6664, 0.195, 0.4736], ["O", 0.3382, 0.6964, 0.4781], ["O", 0.116, 0.6154, 0.5382], ["N", 0.6324, 0.9346, 0.5955], ["O", 0.109, 0.5237, 0.7404], ["Al", 0.7944, 0.8943, 0.6966], ["Al", 0.3597, 0.0015, 0.9205], ["Al", 0.4779, 0.1358, 0.6997], ["O", 0.4432, 0.8916, 0.9435], ["O", 0.2349, 0.0664, 0.5988], ["O", 0.5672, 0.9675, 0.5128], ["Al", 0.6146, 0.2704, 0.7727], ["O", 0.8123, 0.9697, 0.5094], ["O", 0.176, 0.8809, 0.8216], ["Al", 0.9919, 0.8593, 0.6343], ["N", 0.9771, 0.7454, 0.9522], ["O", 0.0101, 0.473, 0.9351], ["Al", 0.3379, 0.2703, 0.9568], ["Al", 0.4697, 0.3569, 0.5634], ["O", 0.0906, 0.1576, 0.9801], ["O", 0.7425, 0.4759, 0.633], ["N", 0.2472, 0.3886, 0.9453], ["O", 0.1076, 0.2409, 0.6047], ["N", 0.0006, 0.4431, 0.6663], ["Al", 0.2412, 0.7237, 0.6359], ["O", 0.8769, 0.2635, 0.914], ["O", 0.9275, 0.7354, 0.5214], ["O", 0.4908, 0.2562, 0.953], ["Al", 0.5283, 0.1978, 0.6251], ["Al", 0.287, 0.8259, 0.496], ["Al", 0.2363, 0.6133, 0.7263], ["Al", 0.7298, 0.3618, 0.597], ["Sr", 0.4183, 0.4429, 0.6836], ["O", 0.7317, 0.7549, 0.5458], ["N", 0.8136, 0.685, 0.8229], ["Sr", 0.107, 0.1288, 0.9103], ["N", 0.6848, 0.0949, 0.9371], ["O", 0.5195, 0.553, 0.6329], ["O", 0.1869, 0.3915, 0.8052], ["Al", 0.9494, 0.9955, 0.8427], ["O", 0.0704, 0.0865, 0.8353], ["O", 0.6195, 0.6668, 0.9626], ["O", 0.8598, 0.3676, 0.9867], ["O", 0.9035, 0.3587, 0.4485], ["Al", 0.229, 0.3607, 0.8532], ["O", 0.3367, 0.2724, 0.866], ["Al", 0.8114, 0.821, 0.5078], ["Al", 0.7217, 0.1519, 0.6941], ["O", 0.8206, 0.2619, 0.6932], ["O", 0.2401, 0.3715, 0.6572], ["O", 0.6578, 0.8758, 0.6737], ["Al", 0.3198, 0.1509, 0.568], ["O", 0.0304, 0.3868, 0.5455], ["O", 0.5812, 0.3156, 0.5987], ["Al", 0.8937, 0.4728, 0.6288], ["N", 0.3559, 0.5305, 0.7477], ["Sr", 0.3134, 0.9074, 0.7128], ["Al", 0.6893, 0.049, 0.5016], ["Al", 0.9393, 0.6115, 0.9275], ["Sr", 0.6026, 0.906, 0.8909], ["O", 0.4215, 0.3484, 0.4461], ["N", 0.4542, 0.0973, 0.592], ["O", 0.3642, 0.7411, 0.8107], ["O", 0.1391, 0.8242, 0.4967], ["O", 0.5146, 0.7291, 0.5749], ["Al", 0.4936, 0.7711, 0.7896], ["O", 0.2079, 0.75, 0.7481], ["O", 0.3989, 0.0767, 0.736], ["O", 0.5968, 0.8353, 0.8211], ["Al", 0.3803, 0.7991, 0.5851], ["N", 0.1721, 0.1388, 0.4493], ["Sr", 0.7078, 0.9941, 0.7804], ["O", 0.6381, 0.641, 0.6931], ["Al", 0.6567, 0.5943, 0.6455], ["O", 0.8516, 0.087, 0.8661], ["O", 0.7468, 0.8082, 0.7355], ["N", 0.7853, 0.7908, 0.905], ["O", 0.5689, 0.635, 0.7963], ["O", 0.4684, 0.016, 0.6672], ["Al", 0.1515, 0.494, 0.6544], ["O", 0.3324, 0.2805, 0.7567], ["O", 0.7675, 0.2566, 0.7766], ["Sr", 0.3966, 0.6088, 0.8663], ["Al", 0.2182, 0.7486, 0.7989], ["Al", 0.1532, 0.8641, 0.8733], ["O", 0.7323, 0.7887, 0.4684], ["O", 0.9555, 0.1614, 0.5467], ["Al", 0.7002, 0.6611, 0.9191], ["Al", 0.6162, 0.7787, 0.7104], ["O", 0.9008, 0.8307, 0.5952], ["O", 0.1051, 0.3139, 0.879], ["N", 0.3376, 0.8532, 0.6309], ["Al", 0.1819, 0.0279, 0.8065], ["O", 0.1086, 0.7764, 0.6235], ["N", 0.9924, 0.8811, 0.8772], ["Al", 0.5061, 0.246, 0.4724], ["Sr", 0.0116, 0.8766, 0.7503], ["O", 0.8929, 0.0077, 0.9436], ["Al", 0.0505, 0.5188, 0.5671], ["Al", 0.121, 0.1054, 0.6347], ["O", 0.1482, 0.4802, 0.6029], ["Al", 0.3956, 0.1588, 0.7767], ["O", 0.4601, 0.2444, 0.6665]]}, "definitions": "The barrier for holes is the channel's valence edge less the insulator's, and that for electrons is the insulator's conduction edge less the channel's. By our own rule, the glass's valence edge passes over one filled level for every 20 anions, which in oxides usually puts it 0.2 to 0.7 eV under the highest, and with nitrogen can put it further. Its conduction edge passes over up to as many empty levels that are spread over fewer than ten atoms.", "run_times": ["r²SCAN and HSE06 on the channel's crystal in our DFT code (8 atoms): 28 s on 16 vCPUs (AMD EPYC).", "melt, quench and vibrations of the glass with PET-MAD, 6 runs (125 atoms): 2,870 to 3,798 s each on 4 vCPUs (AMD EPYC).", "r²SCAN relaxation of the glass in our DFT code, 6 runs (125 atoms): 158 to 760 s each on 16 vCPUs (AMD EPYC, Intel Xeon).", "levels of the glass in our DFT code, once with HSE06 and twice with dielectric-dependent PBE0, 6 runs (125 atoms): 199 to 516 s each on 16 vCPUs (AMD EPYC, Intel Xeon).", "melt and quench of the insulator on the channel with PET-MAD, 10 runs (269 atoms): 1,172 to 1,693 s each on 16 vCPUs (AMD EPYC, Intel Xeon).", "r²SCAN relaxation of the stack in our DFT code, 10 runs (269 atoms): 198 to 366 s each on 16 vCPUs (AMD EPYC, Intel Xeon)."]}